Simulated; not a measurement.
{"formula": "C6H6N2OS2", "space_group": "P2_1", "property": "band gap under pressure", "method": {"name": "r²SCAN+rVV10, from cells of slightly less and more volume with the shape and atoms relaxed, at 0 K", "program": "dft", "known_error": "In our tests of r²SCAN on nine mostly stiff crystals without moments, the gap's dE/d ln V was on average 1.0 eV from the measured one and its dE/dP 7 meV per GPa, though a soft crystal's error per GPa can be many times that."}, "notes": ["Its molecules, chains or layers are only weakly bound to one another, so the modulus, and any slope per GPa, is rough."], "caution": "The crystal's structure or ground state is in some doubt; see the notes after the results.", "structure": {"cell": {"a": 9.008, "b": 4.686, "c": 10.003, "beta": 116.41}, "sites": [["C", "2a", 0.0737, 0, 0.2836], ["C", "2a", 0.1101, 0.9271, 0.4289], ["C", "2a", 0.1596, 0.8737, 0.2111], ["C", "2a", 0.2316, 0.7253, 0.5071], ["C", "2a", 0.2817, 0.6679, 0.2909], ["C", "2a", 0.3164, 0.5957, 0.4372], ["H", "2a", 0.0208, 0.6585, 0.7757], ["H", "2a", 0.0427, 0.03, 0.4824], ["H", "2a", 0.0502, 0.1238, 0.0269], ["H", "2a", 0.2049, 0.9112, 0.0277], ["H", "2a", 0.2608, 0.6709, 0.6213], ["H", "2a", 0.4111, 0.4375, 0.4958], ["O", "2a", 0.3157, 0.9185, 0.8849], ["N", "2a", 0.1185, 0.9423, 0.0652], ["N", "2a", 0.4721, 0.2363, 0.7796], ["S", "2a", 0.3322, 0.2005, 0.826], ["S", "2a", 0.3903, 0.4882, 0.207]], "relaxed_in": "r²SCAN+rVV10", "starting_structure": "a measured one from the Crystallography Open Database"}, "values": {"gap_slope_with_pressure_meV_per_GPa": -103, "gap_slope_with_log_volume_eV": 1.36, "least_direct_gap_slope_with_log_volume_eV": 1.3, "hydrostatic_bulk_modulus_GPa": 13.2}, "ground_state": {"method": "r²SCAN+rVV10", "program": "dft", "energy_above_hull_meV_per_atom": 271, "band_gap_eV": 1.92, "magnetic_order": "none"}, "notes_on_the_results": {"notes": ["With 2% less and more volume (steps of 0.02 in ln V), and the shape and atoms relaxed, the pressure changes by +0.29 and −0.24 GPa, which is a bulk modulus of 13.2 GPa. Each 1% of volume changes a by 0.22%, b by 0.46% and c by 0.25%, and the angles too.", "The r²SCAN+rVV10 gap changes by −27 meV when squeezed and by +27 meV when stretched, so dE/d ln V is 1.36 eV and dE/dP is −103.3 meV per GPa.", "The least direct gap changes by −26 meV when squeezed and by +26 meV when stretched, so its dE/d ln V is 1.30 eV and its dE/dP is −98.9 meV per GPa.", "The remaining notes are on the crystal's structure and ground state.", "Its volume ends 6% smaller than in the measured structure from which it began. The calculation leaves out thermal and zero-point expansion.", "In our tests on crystals of molecules, so narrow a gap in r²SCAN+rVV10 was typically 25 to 40% narrower than HSE06's, which may itself be too narrow."]}, "run_times": {"this_property": ["r²SCAN+rVV10 relaxation in a fixed cell, 9 runs (34 atoms, 112 k-points): from 15 s (2 steps) to 80 s (10 steps) on 16 vCPUs, summing to 6.8 min.", "r²SCAN+rVV10 single point with band energies, 3 runs (34 atoms, 32 k-points): from 16 s (bands at 51 k-points) to 34 s (bands at 59 k-points) on 16 vCPUs (Intel Xeon), summing to 69 s.", "Together these used 2.1 vCPU-hours."]}}